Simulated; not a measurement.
{"series": "The resistance of the (105)[010] symmetric tilt boundary in C11b conductors", "what_changes": "the conductor, and with it any crystal structure and the boundary's lowest form, such as which element lies on its plane", "about": "These values are gathered from the members' own records, and the series may have further members that aren't given here. A pair of members is compared in the methods that have both. The methods disagree on it if two put it in opposite orders, each by more than any stated margin, and it's otherwise too close to tell if one is within that margin. Signs are counted likewise. A percentage is null where the mean size is within the margin. Agreement between methods doesn't show that they're right.", "quantities": [{"quantity": "the specific resistance at 300 K, in fΩ m²", "methods_and_checks": [{"for": ["MoSi2 (C11b)"], "about": "Landauer transmission from plane-wave DFT, in r²SCAN, PBEsol and LAK (the meta-GGA of Lebeda, Aschebrock and Kümmel), across one flat, ordered boundary that r²SCAN relaxed from potentials' proposals. The resistance leaves out the perfect crystals' ballistic one. We found no usable measurement of the resistance of a boundary or fault in such a compound. On elemental metals' clean boundaries this method missed its lab check, as in earlier studies, since real polycrystals resisted up to several times as much."}, {"for": ["WSi2 (C11b)"], "about": "Landauer transmission from plane-wave DFT, in r²SCAN, PBEsol, LAK (the meta-GGA of Lebeda, Aschebrock and Kümmel) and PBEsol+SOC (with spin–orbit coupling), across one flat, ordered boundary that r²SCAN relaxed from potentials' proposals. The resistance leaves out the perfect crystals' ballistic one. We found no usable measurement of the resistance of a boundary or fault in such a compound. On elemental metals' clean boundaries this method missed its lab check, as in earlier studies, since real polycrystals resisted up to several times as much."}], "members": [{"member": "MoSi2 (C11b)", "note": "In r²SCAN, PBEsol and LAK: a crystal has few channels. In the transmission's longer slab r²SCAN leaves a force of 0.12 eV/Å on a relaxed atom.", "r²SCAN": 12.6, "PBEsol": 10.0, "LAK": 15.4}, {"member": "WSi2 (C11b)", "note": "In r²SCAN, PBEsol, LAK and PBEsol+SOC: a crystal has few channels. In the transmission's longer slab r²SCAN leaves a force of 0.15 eV/Å on a relaxed atom.", "r²SCAN": 7.77, "PBEsol": 6.5, "LAK": 8.31, "PBEsol+SOC": 6.65}], "agreement": {"margin": 0.02, "all methods": {"on_each_member's_sign": {"agree": 2, "disagree": 0}, "on_each_pair's_order": {"agree": 1, "disagree": 0}}, "PBEsol against r²SCAN": {"on_each_member's_sign": {"agree": 2, "disagree": 0}, "on_each_pair's_order": {"agree": 1, "disagree": 0}, "mean_difference": -1.93, "mean_absolute_difference_as_percent_of_the_mean_size": 19.0, "mean_absolute_difference_in_changes_between_members_as_percent_of_their_mean_size": 27.5}, "LAK against r²SCAN": {"on_each_member's_sign": {"agree": 2, "disagree": 0}, "on_each_pair's_order": {"agree": 1, "disagree": 0}, "mean_difference": 1.67, "mean_absolute_difference_as_percent_of_the_mean_size": 16.4, "mean_absolute_difference_in_changes_between_members_as_percent_of_their_mean_size": 46.8}}}]}